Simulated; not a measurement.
{"formula": "CaSe", "space_group": "R3m", "property": "electric field gradients and quadrupole couplings", "method": {"name": "r²SCAN+rVV10", "program": "dft", "known_error": "In our tests on 74 crystals, 83 quadrupole couplings of various elements lay typically 10% from the measured ones, and within 25% four times in five, though small ones can be far off."}, "notes": ["The gradients are for atoms at rest. Vzz is the tensor's principal value of largest size. A coupling is the size of eQVzz/h, for the isotope's tabulated quadrupole moment Q (Stone, IAEA, INDC(NDS)-0833, 2021). A site's number counts its element's sites in the structure's order.", "The remaining notes are on the crystal's structure and ground state.", "The gap in r²SCAN+rVV10 is typically 20 to 30% too narrow, by our tests."], "structure": {"cell": {"a": 4.1, "c": 21.521}, "sites": [["Ca", "3a", 0, 0, 0], ["Ca", "3a", 0, 0, 0.1693], ["Se", "3a", 0, 0, 0.4161], ["Se", "3a", 0, 0, 0.5863]], "relaxed_in": "r²SCAN+rVV10", "starting_structure": "a calculated one from the Alexandria database"}, "values": {"sites": {"Ca1": {"Vzz_1e21_V_per_m2": -0.28, "asymmetry": 0.0, "Vzz_axis": "along c", "isotope": "43Ca", "quadrupole_coupling_size_MHz": 0.272, "highest_NQR_line_MHz": 0.058}, "Ca2": {"Vzz_1e21_V_per_m2": -1.53, "asymmetry": 0.0, "Vzz_axis": "along c", "isotope": "43Ca", "quadrupole_coupling_size_MHz": 1.51, "highest_NQR_line_MHz": 0.324}, "Se1": {"Vzz_1e21_V_per_m2": 0.43, "asymmetry": 0.0}, "Se2": {"Vzz_1e21_V_per_m2": -0.7, "asymmetry": 0.0}}}, "ground_state": {"method": "r²SCAN+rVV10", "program": "dft", "energy_above_hull_meV_per_atom": 110, "magnetic_order": "none"}, "notes_on_the_results": {"notes": ["The remaining notes are on the crystal's structure and ground state.", "The crystal lies 110 meV per atom above another structure of this formula, a measured one (COD 9008607) in space group Fm-3m."]}, "run_times": {"this_property": ["r²SCAN+rVV10 single point with electric field gradients (4 atoms, 392 k-points): 17 s on 4 vCPUs (Intel Xeon)."]}}